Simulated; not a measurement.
{"formula": "C23H30O9", "space_group": "P1", "property": "band gap under pressure", "method": {"name": "r²SCAN+rVV10, from cells of slightly less and more volume with the shape and atoms relaxed, at 0 K", "program": "dft", "known_error": "In our tests of r²SCAN on nine mostly stiff crystals without moments, the gap's dE/d ln V was on average 1.0 eV from the measured one and its dE/dP 7 meV per GPa, though a soft crystal's error per GPa can be many times that."}, "notes": ["Its molecules, chains or layers are only weakly bound to one another, so the modulus, and any slope per GPa, is rough.", "The remaining notes are on the crystal's structure and ground state.", "In a crystal of molecules, the gap in r²SCAN+rVV10 was typically 35 to 45% narrower than by G₀W₀ in our tests."], "caution": "Some of these results are doubtful; see the notes after them.", "structure": {"cell": {"a": 8.073, "b": 8.246, "c": 9.524, "alpha": 68.88, "beta": 76, "gamma": 69.11}, "sites": [["C", "1a", 0, 0, 0], ["C", "1a", -0.0357, 0.8465, 0.7129], ["C", "1a", 0.0025, 0.3354, 0.1699], ["C", "1a", 0.124, 0.6295, 0.3057], ["C", "1a", 0.1614, 0.7598, 0.7056], ["C", "1a", 0.1994, 0.2695, 0.1235], ["C", "1a", 0.2411, 0.5919, 0.6939], ["C", "1a", 0.2495, 0.4762, 0.406], ["C", "1a", 0.4335, 0.502, 0.6712], ["C", "1a", 0.4962, 0.824, 0.9388], ["C", "1a", 0.4845, 0.4132, 0.547], ["C", "1a", 0.5116, 1.0127, 0.8728], ["C", "1a", 0.5059, 0.5613, 0.8848], ["C", "1a", 0.5181, 0.9383, 0.3994], ["C", "1a", 0.555, 0.4908, 0.7519], ["C", "1a", 0.6028, 0.0867, 0.3177], ["C", "1a", 0.6772, 0.3778, 0.478], ["C", "1a", 0.7271, 0.2899, 0.3517], ["C", "1a", 0.7509, 0.4039, 0.716], ["C", "1a", 0.809, 0.3695, 0.5642], ["C", "1a", 0.909, 0.5162, 0.0682], ["C", "1a", 0.9214, 0.2375, 0.2937], ["C", "1a", 0.9666, 0.1735, 0.8718], ["H", "1a", 0.0014, 0.1076, 0.3609], ["H", "1a", -0.0186, 0.6138, 0.0486], ["H", "1a", 0.0478, 1.0217, 0.0875], ["H", "1a", 0.1069, 0.8949, 0.9594], ["H", "1a", 0.0192, 0.5845, 0.2927], ["H", "1a", 0.0658, 0.741, 0.356], ["H", "1a", 0.1575, 0.5163, 0.6885], ["H", "1a", 0.2005, 0.6808, 0.1973], ["H", "1a", 0.2276, 0.2878, 0.0015], ["H", "1a", 0.2428, 0.8414, 0.7039], ["H", "1a", 0.2584, 0.1268, 0.184], ["H", "1a", 0.2683, 0.3487, 0.1458], ["H", "1a", 0.3662, 0.5757, 0.9326], ["H", "1a", 0.3786, 0.1044, 0.8465], ["H", "1a", 0.3798, 1.0037, 0.4395], ["H", "1a", 0.4501, 0.2855, 0.5893], ["H", "1a", 0.5506, 0.0505, 0.9556], ["H", "1a", 0.5187, 0.8666, 0.3231], ["H", "1a", 0.5896, 0.4725, 0.9741], ["H", "1a", 0.6041, 1.0272, 0.7681], ["H", "1a", 0.5828, 0.8434, 0.4981], ["H", "1a", 0.6486, 0.3849, 0.2604], ["H", "1a", 0.8265, 0.4877, 0.7223], ["H", "1a", 0.7709, 0.5736, 0.1122], ["H", "1a", 0.9141, 0.5045, -0.0439], ["H", "1a", 0.8803, 0.957, 0.0476], ["H", "1a", 0.8972, 0.7609, 0.6982], ["H", "1a", 0.9312, 0.978, 0.6248], ["H", "1a", 0.9051, 0.8743, 0.821], ["H", "1a", 0.9483, 0.2918, 0.5435], ["O", "1a", 0.0758, 0.255, 0.8076], ["O", "1a", 0.2414, 0.3218, 0.463], ["O", "1a", 0.3765, 0.5336, 0.4273], ["O", "1a", 0.4498, 0.7534, 0.0714], ["O", "1a", 0.5337, 0.7404, 0.8317], ["O", "1a", 0.6127, 0.1648, 0.1827], ["O", "1a", 0.6646, 0.1303, 0.4155], ["O", "1a", 0.7481, 0.5269, 0.4398], ["O", "1a", 0.8001, 0.2305, 0.8348]], "relaxed_in": "r²SCAN+rVV10", "starting_structure": "a measured one from the Crystallography Open Database"}, "values": {"gap_slope_with_pressure_meV_per_GPa": -41.0, "gap_slope_with_log_volume_eV": 0.41, "least_direct_gap_slope_with_log_volume_eV": 0.4, "hydrostatic_bulk_modulus_GPa": 9.9}, "ground_state": {"method": "r²SCAN+rVV10", "program": "dft", "energy_above_hull_meV_per_atom": 208, "band_gap_eV": 4.04, "magnetic_order": "none"}, "notes_on_the_results": {"notes": ["With 2% less and more volume (steps of 0.02 in ln V), and the shape and atoms relaxed, the pressure changes by +0.22 and −0.17 GPa, which is a bulk modulus of 9.9 GPa. Each 1% of volume changes a by 0.27%, b by 0.47% and c by 0.44%, and the angles too.", "The r²SCAN+rVV10 gap changes by −8 meV when squeezed and by +8 meV when stretched, so dE/d ln V is 0.41 eV and dE/dP is −41.0 meV per GPa.", "The least direct gap changes by −8 meV when squeezed and by +8 meV when stretched, so its dE/d ln V is 0.40 eV and its dE/dP is −40.4 meV per GPa.", "A slope of under 1 eV in the volume is within the method's error, so even its sign is unsure.", "The remaining notes are on the crystal's structure and ground state.", "The crystal's relaxation moved far from the starting structure.", "Its volume ends 12% smaller and its cell's c ends 7% shorter than in the measured structure from which it began. The calculation leaves out thermal and zero-point expansion."]}, "run_times": {"this_property": ["r²SCAN+rVV10 relaxation in a fixed cell, 11 runs (62 atoms, 80 k-points): from 61 s (7 steps) to 7.3 min (11 steps) on 16 vCPUs, summing to 40 min.", "r²SCAN+rVV10 single point with band energies, 3 runs (62 atoms, 3×3×3 k-mesh, bands at 54 k-points): 36 to 57 s each on 16 vCPUs (Intel Xeon), summing to 2.4 min.", "Together these used 11 vCPU-hours."]}}